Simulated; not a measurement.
{"step": "BHF* → BF* + H*", "face": "Mo(321)", "about": "Part of a network of reactions for the thermal atomic layer deposition of Mo on itself. The slab was cut from the crystal at rev-vdW-DF2's lattice (a = 3.149 Å), and is 8.2 Å thick, with its lowest 45% of atoms held. It has narrow (110) terraces, between close-packed steps. In rev-vdW-DF2's tests of this slab with Cl, CO and an adatom, a finer k-mesh than the energies' moved an energy of adsorption by up to 0.02 eV (0.9%), a wider cell (where the site was the same) by 0.010 eV (0.5%), and more held layers by 0.007 eV (0.4%), where the percentages are of those energies' mean size.", "method": "Plane-wave PAW DFT in our DFT code. rev-vdW-DF2 made the structures and vibrations, from starts that learned potentials proposed, and r²SCAN+rVV10, optB88-vdW and RPBE are single points on those structures. optB88-vdW is close kin to rev-vdW-DF2, so their agreement shows little, and RPBE has no dispersion, so it binds large fragments too weakly. A star marks what is adsorbed. Each fragment is alone in its cell on a clean face, where a film that grows is crowded and rough. Energies are electronic, with no zero-point energy unless they say so. The slab is Mo66, with its lowest 30 atoms held, in a cell of 1.11 nm² by 22.5 Å, with a dipole correction. Its k-mesh is 2×2 shifted for structures and 3×3 for energies, which are extrapolated from a Gaussian smearing of 0.2 eV. Each energy had a search for lower electronic states. rev-vdW-DF2's also tested for a magnet, and the other methods have spin only where it found one. Wavenumbers are with the slab held still, so by the reduced mass the stretch of a bond to one of its atoms is too low, by up to about half where that atom is much the lighter. Reactants and products are each at their lowest found, and apart, from runs that aren't among those timed here. Atoms count as bonded within 1.22 times the sum of their covalent radii plus 0.1 Å, and hollows of different stacking aren't told apart.", "search": "The learned potential PET-MAD began 18 scans and 40 guesses with the bonds half made, and refined the lowest, which it also tried at 24 other places. Another learned potential climbed from 32 copies of the lowest tops. DFT tried 4 of the lowest paths, and a lower one may exist. Moves between sites and conformers are taken to be faster than the step. One calculator jumped between all these structures, which is the likely cause of any warning on its trajectory's energy.", "known_errors": ["Against 15 barriers of small molecules on Ru, Rh, Ir and NiAl, derived from measurements (three are those of functionals that match molecular beams, one of them RPBE), the mean absolute error was 0.41 eV (46% of the mean size) in rev-vdW-DF2, 0.50 (55%) in r²SCAN+rVV10, 0.35 (39%) in optB88-vdW and 0.16 (18%) in RPBE. On average rev-vdW-DF2 put the 7 from the gas 0.56 eV (77%) too low, the 5 splittings on the surface 0.29 eV (31%) too low and the 3 recombinations 0.28 eV (22%) too high. In rev-vdW-DF2, 29 differences between them of over 0.2 eV (0.87 on average) were 58% off, and 86% had the right sign. So rev-vdW-DF2 missed our pass mark (0.2 eV and 25%, with differences under 50% off and 85% right in sign). RPBE met it. Trends between faces are barely tested. No measured case had a halogen, a precursor or a large ligand, or was on Mo or a silicide.", "A random 162 steps were searched again on PET-MAD alone, about three times as hard and from another seed. In rev-vdW-DF2 its top was over 0.1 eV lower (about 14% of a typical barrier) in 24, and that much higher in 11. Only 10 of the lower ones were converged saddles that lead to the products, and those were at most 0.5 eV lower.", "As a test of the program alone, VASP made r²SCAN+rVV10 single points on the same structures for 1099 steps of smaller fragments without spin. Its barriers differed from our DFT code's by a mean 0.004 eV (0.6% of their mean size), and by at most 0.03."], "outcome": "The top is a saddle that was converged on DFT's forces, with a negative curvature along its mode. DFT relaxations from its two sides gave the structures before and after it. Those could stop at 0.05 eV/Å, so either may be a shelf and no true minimum.", "top_above_the_reactants_eV": {"rev-vdW-DF2": 0.13, "r²SCAN+rVV10": 0.15, "optB88-vdW": 0.15, "RPBE": 0.09, "range": "0.06 eV, 46% of their mean size (0.02 eV without RPBE)"}, "reaction_energy_eV": {"rev-vdW-DF2": -0.38, "r²SCAN+rVV10": -0.39, "optB88-vdW": -0.4, "RPBE": -0.47, "range": "0.09 eV, 22% of their mean size (0.02 eV without RPBE)", "signs": "agree"}, "rates": {"about": "By transition-state theory, at kT/h over the highest in free energy of the top and the two sides, with no tunnelling, diffusion or count of equivalent paths. Where two fragments meet, a constant is per site, and is to be multiplied by both coverages. The adsorbate's atoms vibrate harmonically on a rigid slab, with imaginary modes and those under 50 cm⁻¹ raised to that, which understates the entropy of what is loosely bound.", "°C": [200, 300, 400], "forward": {"rev-vdW-DF2_zero_point_change_to_the_top_eV": -0.05, "rev-vdW-DF2_prefactor_over_the_top_at_300_°C_per_s": "9.3e+12", "log10_rate_constant_per_s": {"rev-vdW-DF2": [12.0, 12.2, 12.3], "r²SCAN+rVV10": [11.8, 12.0, 12.2], "optB88-vdW": [11.9, 12.1, 12.2], "RPBE": [12.4, 12.5, 12.6], "range": [0.6, 0.5, 0.4], "range_without_RPBE": [0.2, 0.2, 0.1]}}, "backward": {"rev-vdW-DF2_zero_point_change_to_the_top_eV": 0.0, "rev-vdW-DF2_prefactor_over_the_top_at_300_°C_per_s": "4.4e+12", "log10_rate_constant_per_s": {"rev-vdW-DF2": [7.2, 8.1, 8.8], "r²SCAN+rVV10": [6.8, 7.9, 8.6], "optB88-vdW": [6.8, 7.9, 8.6], "RPBE": [6.6, 7.7, 8.4], "range": [0.6, 0.4, 0.4], "range_without_RPBE": [0.4, 0.2, 0.2]}}}, "in_rev-vdW-DF2": {"apart": {"BHF*": "B to 4 Mo; H to 1 Mo; F to 1 Mo", "BF*": "B to 4 Mo", "H*": "H to 2 Mo"}, "along_the_path": {"before": {"eV_against_the_top_on_the_structures_mesh": -0.13, "parting_B1–H2_Å": 1.35, "bonded": "B to 4 Mo; H to 1 Mo; F to 1 Mo"}, "top": {"eV_against_the_top_on_the_structures_mesh": 0.0, "parting_B1–H2_Å": 1.44, "bonded": "B to 4 Mo; H to 1 Mo"}, "after": {"eV_against_the_top_on_the_structures_mesh": -0.27, "parting_B1–H2_Å": 2.48, "bonded": "B to 5 Mo; H to 3 Mo"}}, "at_the_top": {"bonds_to_the_slab_Å": {"B1–Mo(s)": [2.27, 2.27, 2.66, 2.78], "H2–Mo(s)": [1.84]}, "own_bonds_Å": {"B1–H2": 1.44, "B1–F3": 1.38}, "bader_charge_e": -0.76, "bader_charges_e": {"B1": 0.51, "H2": -0.4, "F3": -0.87}, "work_function_eV": {"clean": 4.45, "with_it": 4.59}, "d_band_centre_of_the_bonded_atoms_when_clean_eV": -0.2, "largest_move_of_a_slab_atom_Å": 0.08, "wavenumbers_cm-1": "70i 62 215 253 282 497 1000 1059 1567", "structure_Å": "B1 0.00 0.00 0.46; H2 1.33 -0.55 0.50; F3 -0.41 -0.20 1.76; Mo(s) -1.17 0.20 -1.48; Mo(s) 0.85 -1.69 -1.42; Mo(s) 1.80 0.77 -0.69; Mo(s) -1.18 -2.48 0.01"}}, "run_times": ["a search for a fragment's poses with the learned potential PET-MAD (69 atoms): 143 s on 16 vCPUs (AMD EPYC).", "a search for a step's saddles with the learned potential PET-MAD (69 atoms): 282 s on 16 vCPUs (Intel Xeon).", "rev-vdW-DF2 search for a saddle and its ends in our DFT code, with the learned potential PET-MAD choosing the steps, 2 runs (69 atoms): 303 to 1,096 s each on 16 vCPUs (AMD EPYC).", "rev-vdW-DF2 relaxation of a slab in our DFT code (66 atoms): 29 s on 16 vCPUs (AMD EPYC).", "rev-vdW-DF2 single point on a slab in our DFT code, with a search for lower electronic states, 3 runs (66 to 69 atoms): 15 to 1,137 s each on 16 vCPUs (AMD EPYC, Intel Xeon).", "r²SCAN+rVV10 single point on a slab in our DFT code, with a search for lower electronic states, 2 runs (66 to 69 atoms): 109 to 163 s each on 16 vCPUs (AMD EPYC).", "optB88-vdW single point on a slab in our DFT code, with a search for lower electronic states, 2 runs (66 to 69 atoms): 31 to 56 s each on 16 vCPUs (AMD EPYC).", "RPBE single point on a slab in our DFT code, with a search for lower electronic states, 2 runs (66 to 69 atoms): 29 to 234 s each on 16 vCPUs (AMD EPYC, Intel Xeon).", "searches for saddles and their ends with a learned potential, and not DFT (69 atoms): 16 s on one shared H100.", "rev-vdW-DF2 force constants of an adsorbate by finite differences in our DFT code (69 atoms): 312 s on 16 vCPUs (AMD EPYC)."]}